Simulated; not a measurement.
{"formula": "ScCu", "space_group": "Pm-3m", "property": "relaxed structure and ground state", "method": {"name": "LDA", "program": "dft", "in_general": "The crystal is relaxed with density functional theory in a plane-wave PAW code, using LDA, the local density approximation, with spin. DFT starts from a learned potential's guess (PET-MAD or PET-OMat) where that lies near the starting structure, and from the starting structure too where the guess goes far. A few collinear magnetic orders are tried wherever a moment survives, and the relaxation keeps the starting symmetry unless such an order lowers it. All this is at 0 K, for perfectly ordered crystals, without zero-point energy, spin–orbit coupling, a Hubbard U or long-range dispersion forces.", "caveats": ["Its PAW files were made for PBE, and in tests two programs' LDA formation energies typically differed by 0.01 eV per atom, and by 0.02 in oxides."]}, "values": {"volume_Å3_per_atom": 15.87, "density_g_per_cm3": 5.68, "formation_energy_eV_per_atom": -0.278, "band_gap_eV": 0.0, "magnetic_order": "none"}, "structure": {"cell": {"a": 3.166}, "sites": [["Sc", "1a", 0, 0, 0], ["Cu", "1b", 0.5, 0.5, 0.5]], "relaxed_in": "LDA", "starting_structure": "a measured one from the Crystallography Open Database", "before_relaxation": {"space_group": "Pm-3m", "cell": {"a": 3.256}, "sites": [["Sc", "1a", 0, 0, 0], ["Cu", "1b", 0.5, 0.5, 0.5]]}}, "measured": ["Measured at an unlisted temperature: a = 3.256 Å (Transactions of the Metallurgical Society of AIME 224, 1082, 1962; COD 1523972). The relaxed volume is 8.1% smaller."], "notes_on_the_results": {"notes": ["Relaxed ScCu: space group Pm-3m, 2 atoms in the primitive cell, 15.87 Å³ per atom, 5.68 g/cm³", "Neighbours: Sc has 8 Cu at 2.74 Å and 6 Sc at 3.17 Å. Cu has 8 Sc at 2.74 Å and 6 Cu at 3.17 Å.", "Formation energy: −0.278 eV per atom, from hcp Sc (space group P6_3/mmc) and fcc Cu (space group Fm-3m).", "Magnetism: no moments. No lower state came from starting with parallel or opposed spins.", "Band gap (LDA): none, so it is a metal. The density of states at the Fermi level, averaged over about 0.1 eV, is 0.61 per eV per atom."]}, "run_times": {"this_calculation": ["LDA single point, 9 runs: from 3 s (2 atoms, 13×13×13 k-mesh, spin-polarised, light settings) to 8 s (4 atoms, 1,024 k-points, spin-polarised, light settings) on 4 vCPUs (Intel Xeon), summing to 45 s.", "LDA relaxation, 2 runs (2 atoms): 7 s (2,916 k-points, 5 steps) and 8 s (6,912 k-points, 4 steps) on 4 vCPUs (Intel Xeon).", "LDA single point with band energies (2 atoms, 1,372 k-points, bands at 231 k-points): 4 s on 4 vCPUs (Intel Xeon).", "Together these used 4.3 vCPU-minutes."]}}